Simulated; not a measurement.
{"formula": "K3BP2", "space_group": "C2/c", "property": "lattice thermal conductivity", "of": {"temperature_K": 600}, "method": {"name": "the phonons' Boltzmann equation with three-phonon, four-phonon and isotope scattering, and wave-like tunnelling between branches, on forces from r²SCAN+rVV10", "program": "The DFT code, phono3py 4.13 and FourPhonon 1.3, with our own scripts for the force constants", "known_error": "In our tests near 300 K, some in PBEsol, crystals that were too anharmonic for this method or had imaginary modes came out at 0.3 to 4 times the measured value."}, "notes": ["An element's sites are numbered in the order in which the structure lists them.", "Wavevectors q are in the reciprocal axes of the conventional cell.", "The remaining notes are on the crystal's structure and ground state.", "The gap in r²SCAN+rVV10 is typically 20 to 30% too narrow, by our tests."], "caution": "Some of these results are doubtful; see the notes after them.", "structure": {"cell": {"a": 9.245, "b": 8.787, "c": 8.996, "beta": 111.52}, "sites": [["K", "4e", 0, 0.152, 0.25], ["K", "8f", 0.2049, 0.4492, 0.9829], ["B", "4e", 0, 0.7826, 0.25], ["P", "8f", 0.1279, 0.2217, 0.6443]], "relaxed_in": "r²SCAN+rVV10", "starting_structure": "a measured one from the Crystallography Open Database"}, "values": {"conductivity_W_per_m_K": null}, "ground_state": {"method": "r²SCAN+rVV10", "program": "dft", "energy_above_hull_meV_per_atom": 0, "magnetic_order": "none"}, "notes_on_the_results": {"notes": ["The conductivity isn't settled, since in displacements as large as thermal motion's at 600 K the cubic forces are 32.2% of the harmonic ones, and we trust force constants of the lattice at rest only up to 30%. The fitted force constants give no imaginary phonon.", "Its phonons' widths are on average 12.2% of their frequencies, where we trust this perturbation theory only up to 8%. Without four-phonon scattering, whose calculated rates are unsure once they are so high, the mean width would be 6.3%. The solution itself came to 0.64 W/(m K), as a mean over directions. That and the figures below may be far off, and count as no values. In our tests, crystals that were too anharmonic mostly came out at 0.4 to 0.9 times their measured conductivities, but CuI at 4 times. The force constants were fitted to the forces in 118 randomly displaced supercells, with Born charges found by perturbation theory with r²SCAN.", "By direction, the solution came to 0.73 W/(m K) along a, 0.50 along b and 0.75 along c, and its principal values are 0.50, 0.61 and 0.81. The lowest lies along b.", "The heat capacity is 1.40 MJ/(m³ K). In displacements as large as classical thermal motion's, the cubic forces are 32% of the harmonic ones. The strongest bonds set that figure, which says little of a loosely held atom. Over all the modes, most of which carry little heat, the phonons' widths are on average 12.2% of their frequencies, and would be 6.3% without four-phonon scattering. Four-phonon collisions make 29% of the scattering of those that carry the heat.", "Half of the heat is carried by phonons below 39 cm⁻¹, and nine tenths below 108, in a spectrum that reaches 1177 and whose widest gap runs from 507 to 1132. Half is carried by free paths of over 5.0 nm, in modes that hold 0.77% of the heat capacity. Half is carried by phonons that are faster than 2.6 km/s, and half by those that live longer than 1.6 ps. These medians follow whichever modes still carry the heat, so more scattering can raise them.", "By frequency, in steps of 20 cm⁻¹ from zero, the shares of the heat are 16, 35, 21, 9, 7, 4 and 3%, with 4% above 140. By branch, counted from the lowest at each wavevector, the first 6 carry 18, 30, 25, 4, 3 and 1%, and the other 30 together 20%.", "These are the 8 modes with the largest shares of the heat on this mesh of 686 wavevectors, each with its number of equivalent wavevectors, its frequency, speed and lifetime, and their joint share: branch 2 at q = (0, 0, 1/7), ×2, 15 cm⁻¹, 3.8 km/s, 14 ps, 3.6%; branch 3 at q = (1/7, 0, −1/7), ×2, 34 cm⁻¹, 5.2 km/s, 5.5 ps, 2.8%; branch 1 at q = (0, 1/7, 1/7), ×4, 18 cm⁻¹, 3.2 km/s, 6.3 ps, 2.1%; branch 2 at q = (1/7, 1/7, 0), ×4, 21 cm⁻¹, 3.6 km/s, 5.1 ps, 2.0%; branch 3 at q = (1/7, 1/7, 0), ×4, 32 cm⁻¹, 4.2 km/s, 3.7 ps, 2.0%; branch 3 at q = (0, 1/7, 0), ×2, 23 cm⁻¹, 4.2 km/s, 5.8 ps, 1.9%; branch 2 at q = (1/7, 0, 0), ×2, 18 cm⁻¹, 3.2 km/s, 10 ps, 1.8%; branch 3 at q = (0, 1/7, 1/7), ×4, 35 cm⁻¹, 4.4 km/s, 3.0 ps, 1.8%. The modes nearest Γ also stand for the longer waves that the mesh misses, so their shares, and those of the lowest frequencies, depend on the mesh. The four-phonon rates are sampled at random, so the lifetime and share of a mode that is scattered mostly that way can be far off.", "It would be 26% higher without four-phonon scattering, the same with one isotope of each element, and the same by relaxation times, which treat every collision as resisting the flow. Tunnelling between modes gives 45% of it, or 0.29 W/(m K), which is left out of the shares of the heat above. Our own correction for the longest sound waves, which phono3py's mesh samples poorly, gives 7% of the conductivity. In grains of 100 nm, whose walls scatter every phonon, it is 0.60 W/(m K), or 94% as much. That includes 0.29 W/(m K) of tunnelling, which was calculated again with the walls' scattering added to the modes' widths. Of the heat in those grains, tunnelling aside, half is carried below 43 cm⁻¹ and nine tenths below 112, and the lowest three branches carry 70%. With tunnelling, the conductivity within such a grain is 0.69 W/(m K) along a, 0.47 along b and 0.71 along c. Tunnelling isn't calculated again for the mean values without four-phonon scattering and with one isotope of each element, but is held at 0.29 W/(m K).", "By the fitted force constants, the lowest optical mode at Γ is 70 cm⁻¹, with 79% of its kinetic energy on K (49% on K2 and 30% on K1) and 20% on P; and the lowest mode of the waves that double the cell, at q = (0, 0, 1/2), is 47 cm⁻¹, with 65% of its kinetic energy on K (37% on K2 and 28% on K1) and 30% on P. A mode can be low because its atoms are heavy, so these shares needn't show which atom is held most loosely.", "At 600 K its phonons are strongly damped. Heat then also shifts their frequencies, which is left out, and can change the value by a third or more.", "A separate calculation of its harmonic spectrum, by frozen waves, found no imaginary mode at its own wavevectors."]}, "run_times": {"this_property": ["Drawing of randomly displaced supercells: 1 s on 4 vCPUs (AMD EPYC).", "r²SCAN+rVV10 single point, 122 runs: from 6 s (36 atoms, 2×2×2 k-mesh) to 27 s (60 atoms, 12 k-points) on 16 vCPUs (AMD EPYC), summing to 25 min.", "r²SCAN DFPT permittivity and Born charges with their ground state (12 atoms, 45 k-points, further k-points of its own for the field's response): 20 s on 16 vCPUs (AMD EPYC).", "phono3py and FourPhonon, phonon Boltzmann transport with three-phonon scattering and randomly sampled four-phonon processes, after a fit of force constants to given forces (12 atoms, 686 three-phonon q-points): 6.9 min on 16 vCPUs (Intel Xeon).", "Together these used 8.6 vCPU-hours."]}}